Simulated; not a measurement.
{"formula": "Hg2CdTeSe2", "space_group": "Cmc2_1", "property": "dielectric response", "method": {"name": "r²SCAN perturbation theory for the field, and r²SCAN+rVV10 finite displacements for the vibrations, at 0 K", "program": "dft", "known_error": "In our tests against measurements, in r²SCAN, electronic permittivities were typically 5% off (81 crystals)."}, "notes": ["HSE06, or a U, can also open a gap in a crystal that is really a metal, and an insulator's response then doesn't apply to it.", "The remaining notes are on the crystal's structure and ground state.", "The ground state's two gaps alone don't show whether spin–orbit coupling has inverted the bands."], "caution": "The crystal's structure or ground state is in some doubt; see the notes after the results.", "structure": {"cell": {"a": 13.253, "b": 7.657, "c": 7.261}, "sites": [["Hg", "8b", 0.1714, 0.1624, 0], ["Cd", "4a", 0, 0.3137, 0.4726], ["Te", "4a", 0, 0.3329, 0.861], ["Se", "8b", 0.1694, 0.1632, 0.3675]], "relaxed_in": "r²SCAN+rVV10", "starting_structure": "a calculated one from the Alexandria database"}, "values": {"static_permittivity": null, "electronic_permittivity": null, "ionic_permittivity": null, "refractive_index": null, "principal_refractive_indices": null, "birefringence": null, "reflectance_below_the_gap": null, "electronic_polarisability_Å3_per_formula_unit": null, "static_permittivity_tensor": null, "electronic_permittivity_tensor": null, "born_charges_e": null, "infrared_active_frequencies_cm-1": null, "permittivity_that_each_adds": null, "other_optical_frequencies_cm-1": null, "highest_polar_longitudinal_frequency_cm-1": null}, "ground_state": {"method": "r²SCAN+rVV10", "program": "dft", "energy_above_hull_meV_per_atom": 43, "magnetic_order": "none"}, "notes_on_the_results": {"notes": ["No permittivity is given. In r²SCAN+rVV10 the crystal has no gap, so it screens a steady field completely.", "The crystal has no gap in r²SCAN+rVV10, and a separate run found one of 0.46 eV in HSE06. Band gap in HSE06, with spin–orbit coupling: 0.29 eV, against 0.46 eV without it.", "The remaining notes are on the crystal's structure and ground state.", "The ground state's bands, in r²SCAN+rVV10, touch or overlap only slightly, and that functional can close a real gap."]}}